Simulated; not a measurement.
{"material": "amorphous SiO₂/largely crystalline HfO₂ with an oxide layer of 50% Sc and 50% Ta, at 10.9×10¹⁴ cations/cm²", "family": "thinner and thicker dipole layers between amorphous silica and largely crystalline hafnia", "design": {"dopant": "Ta", "codopant": "Sc", "share": 50, "cations": 12}, "added_cations_1e14_per_cm2": {"Sc": 5.44, "Ta": 5.44}, "method": "Learned potentials made this structure. NEP89 quenched the two films, and PET-MAD relaxed them, and then, with every mass set to 25 u, melted the middle of the stack at 5000 K, held it at 3200 K for 4.5 ps, cooled it to 1400 K in 9 ps and then to 100 K, and relaxed it. r²SCAN at 500 eV (PAW, Γ point, dipole correction) then relaxed it for up to 12 steps, towards 0.12 eV/Å. Atoms tagged 0 stayed where the potentials put them, and those tagged 2 moved as one body. The undoped stacks' and crystalline oxides' values were calculated beforehand in the DFT code, with the same PAW files. A threshold shift is the vacuum step of a blank, which is the same stack with a layer of HfO₂, less this stack's. The blank's layer has as many cations as this one. What HSE06 adds to the blank is taken from a blank with eight. No cell was tested for whether bonds still join the silica to the hafnia.", "check_against_measurements": "At this dose the method failed its check. With La, Al and Y, mean shifts from the blank were 0.37 V off, where predicting no shift gives 0.29, though the three came out in the measured order. From the stack with no layer, which wasn't the check's zero, they were 0.20 V off. The measured values were interpolated or scaled from other doses, and the other elements and quantities are unchecked at this one. Measured with Sc alone, in other stacks: −0.05 V for a whole film of its oxide, with fixed charge taken out (Adachi et al., ECS Transactions 11(4), 157, 2007). Measured with Ta alone, in other stacks: about +0.1 V from a cap of unknown dose (Sato et al., VLSI Symposium 2008).", "limits": "There is no silicon channel, gate metal or fixed charge, and the layer was put at the interface by hand. The potentials have no explicit long-range electrostatics. PET-MAD's energies favour large dipoles more than r²SCAN's do, so it probably exaggerates differences between layers. The slab's free faces can set its gap. The melt's height is fixed by an assumed volume for each oxide, which the added thickness mostly repeats.", "note": "This is one small glass. Its step scatters from glass to glass by 0.6 to 1.2 V, depending on the layer, so only the mean of many is a prediction. A state's shares are as the DFT code divides it among the atoms, and another division would give other shares.", "zero_of_the_shifts": "The blank only adds HfO₂ to HfO₂, which should shift nothing, yet its vacuum step lies 0.41 ± 0.05 V from that of the stack with no layer, for an unknown cause. So the zero of these shifts is unsure by about that much, and those from the blank were mostly more negative than the measured ones. This layer's mean shift is negative from the blank and positive from the stack with no layer, so the calculation doesn't show which way it moves a threshold.", "threshold_shift_of_all_cells_V": {"mean": -0.111, "standard_error": 0.075, "cells": 128, "mean_from_the_stack_with_no_layer": 0.299}, "r2SCAN": {"vacuum_step_hafnia_less_silica_eV": -1.229, "slab_gap_eV": 3.479, "highest_filled_state_shares": {"O": 0.95, "Si": 0.0, "Hf": 0.05, "Sc": 0.0, "Ta": 0.0}, "lowest_empty_state_shares": {"O": 0.34, "Si": 0.01, "Hf": 0.04, "Sc": 0.05, "Ta": 0.57}, "threshold_shift_V": -0.842, "largest_force_left_eV_per_angstrom": 0.076, "dopants": {"Sc": {"effective_coordination_number": 4.34, "oxygen_bond_angstrom": 2.034, "share_of_its_oxygens_on_Si": 0.33, "share_of_its_oxygens_on_Hf": 0.48}, "Ta": {"effective_coordination_number": 4.96, "oxygen_bond_angstrom": 1.941, "share_of_its_oxygens_on_Si": 0.23, "share_of_its_oxygens_on_Hf": 0.54}}, "Si_O_Si_bridges": 42, "oxygens_on_one_Si": 12, "O_O_bonds": 0}, "structure_from_the_learned_potentials": {"cell_angstrom": [10.5, 10.5, 31.0], "elements": "O O O Si O O Si Si O O O O O O Si O O Si Si O O O Si O O Si Si Si Si O O O Si Si O O O O O O O O O Si O Si O O O O O O Si Si Si O Si O Si O Si O O Si O Si Si O O O O O O O Hf Hf O O O Hf O O O Hf O Hf Hf O O O O Hf O Hf O O Hf O Hf O Hf O O Hf O Hf O O O O O O Hf O O O O Hf Hf Hf O O O O O Hf O Hf O O O Hf Hf Hf O O Hf O Hf O O O O O O O O O Sc Ta O O O O O Ta Sc Ta O O O O Sc O O O Sc Ta Ta Ta O O O O O Sc O O Sc O", "tags": "010101000100110001111001111100000010100001110011001100111000000011110011212111122111122221111111211112222122122221112211222111121211211221221121111111111111111111111111111111111111", "positions_angstrom": [[1.491, 1.993, 8.918], [2.411, 4.117, 10.467], [9.067, 2.102, 5.413], [4.486, 9.108, 11.973], [9.126, 8.83, 7.57], [2.15, 6.292, 13.094], [10.117, 4.784, 8.294], [3.852, 3.66, 6.582], [1.049, 8.034, 7.637], [5.951, 8.492, 9.281], [8.272, 7.332, 5.57], [5.706, 0.946, 8.14], [7.206, 2.182, 9.815], [0.27, 10.176, 9.14], [5.2, 6.271, 7.196], [8.322, 10.027, 5.375], [3.523, 3.583, 8.142], [0.523, 1.076, 9.899], [9.671, 4.793, 11.397], [0.256, 3.972, 12.348], [4.255, 4.042, 14.67], [2.605, 4.09, 5.669], [10.39, 8.672, 8.573], [1.427, 0.862, 11.306], [7.955, 7.891, 11.079], [8.216, 2.308, 11.079], [6.941, 8.948, 10.469], [10.499, 3.225, 13.864], [1.323, 4.971, 6.044], [8.034, 4.657, 5.766], [4.728, 7.453, 6.19], [4.507, 6.543, 8.644], [7.152, 0.854, 8.891], [3.943, 8.838, 6.486], [3.848, 8.215, 10.754], [4.949, 4.838, 6.492], [10.179, 4.786, 9.875], [9.481, 3.463, 7.59], [6.614, 1.457, 5.694], [8.233, 0.871, 7.672], [0.058, 4.29, 5.304], [7.717, 10.184, 9.834], [3.67, 1.836, 10.178], [4.392, 8.051, 9.209], [1.112, 4.947, 7.672], [1.286, 8.006, 6.024], [9.675, 1.768, 10.494], [2.455, 5.909, 22.156], [4.82, 10.1, 6.059], [6.773, 6.34, 7.457], [8.337, 3.908, 11.457], [10.231, 7.766, 9.889], [9.26, 3.594, 5.973], [5.319, 1.043, 6.549], [2.75, 2.968, 9.389], [3.681, 6.687, 15.173], [2.996, 1.33, 11.545], [9.29, 6.03, 7.655], [9.034, 8.709, 5.946], [0.013, 8.662, 5.296], [8.076, 6.075, 6.573], [2.578, 8.879, 5.636], [1.52, 6.485, 5.547], [8.101, 0.973, 6.049], [6.009, 9.477, 11.67], [2.232, 6.985, 14.523], [9.56, 7.8, 11.376], [9.672, 6.285, 11.982], [3.565, 8.89, 8.065], [4.25, 2.17, 6.153], [3.658, 10.487, 12.13], [7.606, 1.612, 12.382], [6.912, 5.342, 24.997], [9.464, 5.788, 17.156], [4.2, 5.579, 25.097], [4.715, 9.341, 21.352], [6.838, 4.077, 21.64], [0.36, 7.381, 21.691], [4.362, 3.35, 22.15], [4.317, 1.676, 25.137], [8.224, 0.228, 25.139], [7.622, 6.115, 19.702], [4.093, 9.826, 16.509], [1.018, 5.848, 17.498], [6.89, 2.183, 19.793], [6.982, 7.27, 24.311], [1.418, 3.535, 23.528], [5.278, 7.292, 25.53], [10.498, 3.46, 25.116], [4.758, 9.221, 19.172], [3.42, 9.457, 22.923], [3.062, 3.41, 18.225], [2.349, 8.986, 19.6], [3.308, 0.169, 18.555], [8.299, 1.267, 22.726], [7.805, 3.794, 18.008], [9.574, 9.05, 24.932], [2.84, 6.036, 19.675], [4.134, 5.261, 21.343], [8.868, 8.434, 20.099], [0.711, 1.735, 20.705], [8.041, 8.028, 25.704], [8.327, 6.152, 23.166], [9.19, 5.079, 24.691], [5.707, 1.926, 23.704], [5.031, 2.158, 20.725], [2.731, 2.086, 24.055], [4.91, 5.366, 23.282], [1.224, 10.391, 21.596], [2.346, 4.992, 24.534], [2.995, 10.468, 25.296], [8.499, 8.983, 23.222], [6.402, 3.848, 23.549], [9.441, 4.049, 14.688], [4.3, 3.878, 19.788], [1.515, 3.54, 21.428], [10.273, 6.739, 25.177], [4.19, 8.906, 24.766], [8.059, 4.07, 20.044], [8.673, 7.206, 18.421], [4.647, 3.627, 25.612], [5.508, 10.487, 25.257], [8.035, 3.266, 24.595], [7.769, 0.623, 17.564], [7.101, 2.646, 15.705], [0.421, 8.947, 20.312], [6.268, 0.137, 21.514], [9.402, 1.771, 24.474], [3.811, 0.574, 20.728], [0.222, 0.322, 25.084], [4.694, 7.297, 20.803], [6.495, 2.336, 17.636], [6.844, 0.086, 23.631], [1.005, 5.448, 20.692], [2.059, 1.746, 19.168], [2.893, 7.32, 24.992], [1.704, 0.19, 23.563], [5.045, 3.833, 17.26], [1.31, 6.797, 23.785], [5.815, 8.74, 23.364], [0.377, 1.803, 22.96], [0.116, 5.114, 23.191], [0.852, 8.766, 23.9], [2.741, 4.909, 16.898], [2.228, 7.635, 17.5], [9.981, 0.221, 19.907], [10.148, 8.951, 12.318], [7.524, 8.254, 17.104], [8.227, 0.854, 20.72], [3.195, 2.522, 14.765], [4.821, 6.659, 17.711], [1.174, 4.297, 18.83], [3.138, 2.526, 12.631], [2.971, 2.177, 16.561], [9.568, 5.119, 20.832], [1.004, 8.865, 16.462], [0.411, 10.368, 13.494], [4.759, 5.414, 16.158], [7.408, 10.205, 14.937], [9.379, 2.559, 20.48], [4.775, 1.155, 14.469], [2.08, 8.705, 14.607], [8.153, 4.52, 16.076], [10.107, 9.744, 15.307], [9.973, 8.772, 17.586], [0.947, 6.79, 15.545], [2.298, 4.465, 12.362], [3.739, 7.548, 18.929], [8.359, 9.77, 16.453], [3.769, 9.991, 14.743], [10.195, 1.672, 13.666], [4.497, 8.656, 13.532], [1.542, 3.507, 14.387], [2.257, 0.649, 14.4], [4.704, 1.642, 18.529], [8.825, 6.919, 21.437], [1.709, 10.311, 17.248], [6.528, 5.611, 15.679], [6.854, 1.433, 14.157], [0.283, 6.874, 19.156]]}, "structure_after_r2SCAN": {"cell_angstrom": [10.5, 10.5, 31.0], "elements": "O O O Si O O Si Si O O O O O O Si O O Si Si O O O Si O O Si Si Si Si O O O Si Si O O O O O O O O O Si O Si O O O O O O Si Si Si O Si O Si O Si O O Si O Si Si O O O O O O O Hf Hf O O O Hf O O O Hf O Hf Hf O O O O Hf O Hf O O Hf O Hf O Hf O O Hf O Hf O O O O O O Hf O O O O Hf Hf Hf O O O O O Hf O Hf O O O Hf Hf Hf O O Hf O Hf O O O O O O O O O Sc Ta O O O O O Ta Sc Ta O O O O Sc O O O Sc Ta Ta Ta O O O O O Sc O O Sc O", "tags": "010101000100110001111001111100000010100001110011001100111000000011110011212111122111122221111111211112222122122221112211222111121211211221221121111111111111111111111111111111111111", "positions_angstrom": [[1.491, 1.993, 8.918], [2.467, 4.014, 10.512], [9.067, 2.102, 5.413], [4.489, 8.952, 11.961], [9.126, 8.83, 7.57], [2.122, 6.058, 13.083], [10.117, 4.784, 8.294], [3.852, 3.66, 6.582], [1.049, 8.034, 7.637], [5.926, 8.527, 9.257], [8.272, 7.332, 5.57], [5.706, 0.946, 8.14], [7.206, 2.177, 9.814], [0.259, 10.172, 9.103], [5.2, 6.271, 7.196], [8.322, 10.027, 5.375], [3.523, 3.583, 8.142], [0.524, 1.055, 9.878], [9.696, 4.68, 11.402], [0.262, 3.821, 12.344], [4.176, 3.726, 14.606], [2.605, 4.09, 5.669], [10.39, 8.672, 8.573], [1.443, 0.758, 11.234], [7.954, 7.801, 10.966], [8.212, 2.232, 11.088], [6.937, 8.907, 10.452], [10.468, 2.986, 13.805], [1.323, 4.971, 6.044], [8.034, 4.657, 5.766], [4.728, 7.453, 6.19], [4.507, 6.543, 8.644], [7.152, 0.854, 8.891], [3.943, 8.838, 6.486], [3.849, 8.089, 10.736], [4.949, 4.838, 6.492], [10.192, 4.705, 9.874], [9.481, 3.463, 7.59], [6.614, 1.457, 5.694], [8.233, 0.871, 7.672], [0.058, 4.29, 5.304], [7.685, 10.184, 9.86], [3.691, 1.738, 10.13], [4.383, 8.04, 9.196], [1.112, 4.947, 7.672], [1.286, 8.006, 6.024], [9.672, 1.721, 10.486], [2.397, 5.371, 22.124], [4.82, 10.1, 6.059], [6.773, 6.34, 7.457], [8.347, 3.82, 11.486], [10.257, 7.725, 9.861], [9.26, 3.594, 5.973], [5.319, 1.043, 6.549], [2.782, 2.91, 9.387], [3.65, 6.327, 15.187], [3.011, 1.169, 11.475], [9.29, 6.03, 7.655], [9.034, 8.709, 5.946], [0.013, 8.662, 5.296], [8.076, 6.075, 6.573], [2.578, 8.879, 5.636], [1.52, 6.485, 5.547], [8.101, 0.973, 6.049], [6.031, 9.321, 11.725], [2.206, 6.655, 14.55], [9.542, 7.684, 11.323], [9.662, 6.183, 11.947], [3.565, 8.89, 8.065], [4.25, 2.17, 6.153], [3.679, 10.331, 12.038], [7.581, 1.486, 12.353], [6.87, 4.799, 24.961], [9.383, 5.334, 17.129], [4.158, 5.036, 25.061], [4.668, 8.82, 21.33], [6.785, 3.524, 21.599], [0.3, 6.845, 21.656], [4.298, 2.813, 22.111], [4.275, 1.133, 25.1], [8.182, -0.316, 25.103], [7.575, 5.615, 19.668], [4.086, 9.446, 16.532], [0.932, 5.384, 17.476], [6.839, 1.674, 19.729], [6.94, 6.726, 24.274], [1.376, 2.992, 23.492], [5.237, 6.749, 25.494], [10.456, 2.916, 25.08], [4.697, 8.704, 19.172], [3.37, 8.922, 22.89], [2.992, 2.953, 18.201], [2.291, 8.484, 19.595], [3.269, -0.315, 18.563], [8.262, 0.726, 22.687], [7.733, 3.313, 17.969], [9.533, 8.506, 24.896], [2.768, 5.503, 19.641], [4.079, 4.732, 21.318], [8.8, 7.935, 20.082], [0.651, 1.211, 20.678], [7.999, 7.484, 25.667], [8.285, 5.609, 23.13], [9.148, 4.536, 24.654], [5.665, 1.383, 23.667], [4.987, 1.644, 20.684], [2.689, 1.542, 24.019], [4.868, 4.823, 23.246], [1.17, 9.859, 21.559], [2.304, 4.448, 24.498], [2.953, 9.925, 25.26], [8.457, 8.44, 23.186], [6.36, 3.304, 23.512], [9.389, 3.764, 14.642], [4.262, 3.374, 19.752], [1.456, 3.021, 21.377], [10.232, 6.196, 25.14], [4.148, 8.363, 24.73], [8.005, 3.556, 19.999], [8.583, 6.749, 18.382], [4.606, 3.083, 25.575], [5.466, 9.944, 25.22], [7.993, 2.723, 24.559], [7.709, 0.161, 17.503], [7.063, 2.199, 15.66], [0.354, 8.426, 20.294], [6.227, -0.389, 21.472], [9.36, 1.228, 24.437], [3.765, 0.063, 20.713], [0.18, -0.222, 25.048], [4.618, 6.774, 20.797], [6.433, 1.863, 17.586], [6.802, -0.457, 23.595], [0.933, 4.917, 20.666], [2.027, 1.269, 19.159], [2.851, 6.776, 24.956], [1.662, -0.354, 23.527], [4.976, 3.365, 17.202], [1.268, 6.254, 23.749], [5.773, 8.197, 23.327], [0.336, 1.268, 22.916], [0.071, 4.564, 23.148], [0.81, 8.222, 23.863], [2.684, 4.481, 16.886], [2.142, 7.182, 17.503], [9.935, -0.294, 19.869], [10.105, 8.813, 12.3], [7.456, 7.794, 17.033], [8.168, 0.341, 20.67], [3.143, 2.19, 14.745], [4.755, 6.197, 17.716], [1.084, 3.814, 18.773], [3.148, 2.288, 12.627], [2.882, 1.769, 16.518], [9.503, 4.598, 20.797], [0.928, 8.425, 16.48], [0.351, 10.131, 13.549], [4.694, 4.997, 16.155], [7.346, 9.802, 14.852], [9.321, 2.043, 20.442], [4.711, 0.822, 14.492], [2.052, 8.358, 14.674], [8.076, 4.076, 16.05], [10.057, 9.401, 15.322], [9.878, 8.323, 17.559], [0.899, 6.402, 15.528], [2.351, 4.234, 12.415], [3.649, 7.048, 18.942], [8.276, 9.321, 16.377], [3.705, 9.657, 14.783], [10.158, 1.437, 13.573], [4.427, 8.42, 13.49], [1.497, 3.194, 14.376], [2.207, 0.321, 14.358], [4.651, 1.153, 18.492], [8.763, 6.4, 21.403], [1.668, 9.858, 17.26], [6.461, 5.176, 15.67], [6.798, 1.051, 14.089], [0.199, 6.397, 19.124]]}, "run_times": ["melt and quench of 2 cells with the learned potential PET-MAD, 64 runs (180 atoms): 2,666 to 7,675 s each on 4 vCPUs (AMD EPYC, Intel Xeon).", "r²SCAN relaxation, 128 runs (180 atoms): 144 to 955 s each on 16 vCPUs (AMD EPYC, Intel Xeon).", "HSE06 single point, 4 runs (180 atoms): 532 to 933 s each on 16 vCPUs (AMD EPYC)."]}